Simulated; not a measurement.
{"formula": "LiMoRuGa", "space_group": "F-43m", "property": "phonon spectrum", "method": {"name": "harmonic phonons by finite displacements in r²SCAN", "program": "The DFT code for the forces and phonopy 4.13 for the interpolation, with our own scripts for the force constants and sums", "known_error": "In our tests on crystals that r²SCAN makes metals without moments, the entropy at 298 K was typically 2% from the measured one and at worst 13% too low (13 crystals), the highest optical frequency at Γ, without any longitudinal shift, typically 4% and at worst 14% (14), and the zone's boundary wasn't tested."}, "notes": ["The force constants are from frozen waves at 6 distinct wavevectors, on a superlattice that is at least 12 Å across.", "The electrons are smeared by 0.15 eV, which weakens any anomaly that comes from the Fermi surface.", "The sums over the modes are given whether or not the crystal survives to each temperature, and leave out anharmonicity, thermal expansion and the electrons' part.", "The k-points can move a metal's low modes far: in our tests a denser mesh raised one by half in one metal, and made a large imaginary one real in another.", "An instability that the Fermi surface causes between the calculated wavevectors could be missed, as could a weak one to a uniform strain.", "The Debye temperature is that of a Debye spectrum with the same mean frequency, and can lie far from the usual one, which rests on the sound waves.", "The dispersion's lines are in the reciprocal axes of the conventional cell, and run from Γ up to the wave that doubles the primitive cell. A point with * is interpolated, which is least sure for the lowest branches, and can make a real mode imaginary."], "values": {"has_imaginary_modes": false, "highest_frequency_cm-1": 454, "optical_frequencies_at_gamma_cm-1": [185, 185, 185, 223, 223, 223, 452, 452, 452], "frequencies_at_zone_boundary_cm-1": {"L": [123, 123, 158, 158, 181, 208, 225, 225, 246, 451, 452, 452], "X": [127, 127, 170, 173, 173, 210, 210, 238, 248, 447, 452, 452]}, "dispersion_cm-1": {"(ζ, 0, 0)": {"ζ = 0": [0, 0, 0, 185, 185, 185, 223, 223, 223, 452, 452, 452], "ζ = 1/4*": [50, 50, 78, 182, 182, 187, 223, 223, 246, 452, 452, 453], "ζ = 1/2": [92, 92, 142, 175, 175, 183, 222, 222, 280, 451, 451, 453], "ζ = 3/4*": [120, 120, 171, 171, 174, 195, 216, 216, 279, 450, 452, 452], "ζ = 1": [127, 127, 170, 173, 173, 210, 210, 238, 248, 447, 452, 452]}, "(ζ, ζ, 0)": {"ζ = 0": [0, 0, 0, 185, 185, 185, 223, 223, 223, 452, 452, 452], "ζ = 1/4*": [51, 73, 114, 176, 186, 188, 225, 228, 251, 451, 452, 453], "ζ = 1/2": [92, 132, 160, 173, 180, 207, 217, 227, 249, 449, 452, 453], "ζ = 3/4*": [122, 143, 166, 170, 191, 195, 210, 233, 241, 447, 452, 453], "ζ = 1": [127, 127, 170, 173, 173, 210, 210, 238, 248, 447, 452, 452]}, "(ζ, ζ, ζ)": {"ζ = 0": [0, 0, 0, 185, 185, 185, 223, 223, 223, 452, 452, 452], "ζ = 1/8*": [38, 38, 75, 184, 186, 186, 225, 225, 235, 451, 453, 453], "ζ = 1/4*": [73, 73, 138, 182, 182, 182, 227, 227, 253, 451, 453, 453], "ζ = 3/8*": [105, 105, 171, 171, 172, 195, 226, 226, 253, 451, 452, 452], "ζ = 1/2": [123, 123, 158, 158, 181, 208, 225, 225, 246, 451, 452, 452]}}, "density_of_states": {"bin_width_cm-1": 25, "percent_of_modes": [0, 0, 1, 3, 8, 6, 15, 14, 13, 10, 4, 0, 0, 0, 0, 0, 0, 6, 19]}, "mean_frequency_cm-1": 249, "mean_frequency_by_element_cm-1": {"Li": 436, "Mo": 193, "Ru": 188, "Ga": 178}, "debye_temperature_of_the_mean_frequency_K": 477, "widest_gap_cm-1": 162, "branch_groups": [{"branches": 9, "range_cm-1": [0, 284], "kinetic_energy_percent": {"Ru": 33, "Ga": 33, "Mo": 32}}, {"branches": 3, "range_cm-1": [446, 454], "kinetic_energy_percent": {"Li": 95}}], "zero_point_energy_meV_per_atom": 46.2, "vibrational_free_energy_meV_per_atom": {"50 K": 46, "100 K": 44, "200 K": 32, "298 K": 10, "600 K": -96, "1000 K": -296}, "vibrational_entropy_J_per_K_mol_atoms": {"50 K": 1.3, "100 K": 6.4, "200 K": 17.0, "298 K": 25.2, "600 K": 41.3, "1000 K": 53.8}, "isochoric_heat_capacity_J_per_K_mol_atoms": {"50 K": 3.7, "100 K": 11.4, "200 K": 18.9, "298 K": 21.8, "600 K": 24.1, "1000 K": 24.6}, "isochoric_specific_heat_at_298_K_J_per_g_K": 0.318, "mean_on_site_force_constant_N_per_m": {"Li": 79, "Mo": 234, "Ru": 229, "Ga": 143}, "rms_displacement_along_one_axis_at_298_K_Å": {"Li": 0.096, "Mo": 0.057, "Ru": 0.059, "Ga": 0.07}, "rms_displacement_along_one_axis_at_0_K_Å": {"Li": 0.077, "Mo": 0.032, "Ru": 0.032, "Ga": 0.039}}, "structure": {"cell": {"a": 6.005}, "sites": [["Li", "4a", 0, 0, 0], ["Mo", "4c", 0.25, 0.25, 0.25], ["Ru", "4b", 0.5, 0.5, 0.5], ["Ga", "4d", 0.75, 0.75, 0.75]], "relaxed_in": "r²SCAN", "starting_structure": "a calculated one from the Open Quantum Materials Database"}, "ground_state": {"method": "r²SCAN", "program": "dft", "energy_above_hull_meV_per_atom": 0, "magnetic_order": "none"}, "notes_on_the_results": {"notes": ["The zone's boundary is listed only where a wave doubles the cell. The softest mode there has 53% of its kinetic energy on Ru and 38% on Ga, and moves the atoms mostly across the wavevector."]}, "run_times": {"this_property": ["r²SCAN single point (4 atoms, 3,456 k-points): 19 s on 4 vCPUs (Intel Xeon).", "r²SCAN single point, 18 runs: from 35 s (4 atoms, 3,456 k-points) to 2.1 min (16 atoms, 864 k-points) on 16 vCPUs, summing to 24 min.", "phonopy, phonon spectrum and thermal properties from given force constants (4 atoms): 1 s on 4 vCPUs (AMD EPYC).", "phonopy, phonon density of states from given force constants (4 atoms): 1 s on 4 vCPUs (AMD EPYC).", "phonopy, phonon dispersion from given force constants (4 atoms): 1 s on 4 vCPUs (AMD EPYC).", "Together these used 6.4 vCPU-hours."]}}